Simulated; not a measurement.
{"formula": "Na3In3SnS8", "space_group": "R-3m", "property": "relaxed structure and formation energy", "method": {"name": "r²SCAN", "program": "dft", "known_error": "On compounds other than oxides and halides in our tests, it missed measured formation enthalpies by 0.06 eV per atom and volumes by 1.6% on average. Its competing phases and elements may have used any of our builds. Put on one zero, their energies agreed within 0.13 meV per atom in nine of ten, but about one magnetic run in fifty ended in another state."}, "notes": ["A learned potential took the relaxation's first steps, and DFT finished it. No distortion of lower symmetry was looked for, except any that an order of spins or orbitals brings, so the crystal may be unstable against one.", "The values with spin–orbit coupling rest on a further run, with no atom moved. All the others leave it out.", "The hull is built from a list of measured and predicted phases of these elements, in the same method. Most of those were relaxed by a learned potential and then loosely by DFT, which in a few left the potential's cell as it was.", "A label such as S1 counts that element's sites, in the structure's order.", "Our list of phases has no other structure of this formula, so none was compared.", "The gap in r²SCAN is typically 20 to 30% too narrow, by our tests."], "structure": {"cell": {"a": 7.568, "c": 20.202}, "sites": [["Na", "9d", 0.5, 0, 0.5], ["In", "9e", 0.5, 0, 0], ["Sn", "3a", 0, 0, 0], ["S", "6c", 0, 0, 0.261], ["S", "18h", 0.1627, 0.8373, 0.0719]], "relaxed_in": "r²SCAN", "before_relaxation": {"source": "a calculated one from the Alexandria database", "space_group": "R-3m", "cell": {"a": 7.624, "c": 20.447}, "sites": [["Na", "9d", 0.5, 0, 0.5], ["In", "9e", 0.5, 0, 0], ["Sn", "3a", 0, 0, 0], ["S", "6c", 0, 0, 0.2611], ["S", "18h", 0.1627, 0.8373, 0.0717]]}}, "values": {"formation_energy_eV_per_atom": -0.993, "energy_above_hull_meV_per_atom": 0, "cohesive_energy_eV_per_atom": 3.48, "band_gap_eV": 1.93, "gap_is_direct": false, "least_direct_gap_eV": 2.06, "density_g_per_cm3": 3.92, "volume_Å3_per_atom": 22.27, "magnetic_order": "none", "formation_energy_with_spin_orbit_eV_per_atom": -0.991, "band_gap_with_spin_orbit_eV": 1.93, "least_direct_gap_with_spin_orbit_eV": 2.05, "dimensions_of_bonding": 3, "is_polar": false, "nearest_neighbours_Å": {"Sn–S": 2.58, "In–S": 2.63, "Na–S": 2.89}, "neighbours": {"Na": "6 S (4 at 2.89 and 2 at 2.90 Å) [NaS₆ octahedron, angles 80 to 100°]", "In": "6 S (2 at 2.63 and 4 at 2.65 Å) [InS₆ octahedron, angles 86 to 94°]", "Sn": "6 S at 2.58 Å [SnS₆ octahedron]", "S1": "3 In at 2.63 Å and 3 Na at 2.90 Å", "S2": "1 Sn at 2.58 Å, 2 In at 2.65 Å and 2 Na at 2.89 Å"}, "shortest_distances_of_other_pairs_Å": {"Na–Na": 3.78, "In–In": 3.78, "In–Sn": 3.78}, "lowest_mixture_of_other_formulas": [{"formula": "NaInS2", "space_group": "R-3m", "share_of_atoms": 0.533, "formation_energy_eV_per_atom": -1.107, "structure_is_from": "the Materials Project"}, {"formula": "NaInSnS4", "space_group": "P2/m", "share_of_atoms": 0.467, "formation_energy_eV_per_atom": -0.857, "structure_is_from": "our own calculations"}], "energy_above_that_mixture_meV_per_atom": -3}, "notes_on_the_results": {"notes": ["Through its 6 S, Na shares edges with 4 Na, 4 In and 2 Sn, and corners with 6 In. Through its 6 S, In shares edges with 4 Na, 4 In and 2 Sn, and corners with 6 Na. Through its 6 S, Sn shares edges with 6 Na and 6 In.", "The formation energy is relative to bcc Na, tetragonal In, grey Sn and orthorhombic S₈.", "The relaxed crystal is itself among the listed phases, one from Alexandria.", "No moments survive from a start with parallel spins.", "The band gap is indirect, from a point near k = (0.29, 0, 1) to Γ. The least direct gap lies at Γ. Here k is in the reciprocal axes of the conventional cell."]}, "run_times": {"relaxation_and_ground_state": ["The learned potential PET-MAD, first guess at the structure, which DFT may not use (15 atoms): 24 s on 4 vCPUs (AMD EPYC).", "r²SCAN single point, 3 runs (15 atoms): from 7 s (25 k-points) to 17 s (5×5×5 k-mesh) on 4 vCPUs (Intel Xeon), summing to 36 s.", "r²SCAN relaxation (15 atoms, 3×3×3 k-mesh, 4 steps): 14 s on 4 vCPUs (Intel Xeon).", "r²SCAN single point with band energies, 2 runs (15 atoms, 3×3×3 k-mesh): 14 s (bands at 14 k-points) and 16 s (bands at 40 k-points) on 4 vCPUs (Intel Xeon).", "r²SCAN+SOC single point with band energies (15 atoms, 25 k-points, bands at 10 k-points): 12 s on 16 vCPUs (Intel Xeon).", "Together these used 10 vCPU-minutes."]}}